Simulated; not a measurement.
{"formula": "MnNi6Rh5", "space_group": "Immm", "property": "electric field gradients and quadrupole couplings", "method": {"name": "r²SCAN", "program": "our DFT code", "known_error": "In our tests on 74 crystals, none a known magnet or with a U, 83 quadrupole couplings lay typically 10% from the measured ones, but small ones can be far off, and in four salts with nearly degenerate d orbitals Fe's Mössbauer splittings were mostly 1.6 to 3 times too large."}, "notes": ["The gradients are for atoms at rest. Vzz is the tensor's principal value of largest size. A coupling is the size of eQVzz/h, for the isotope's tabulated quadrupole moment Q (Stone, IAEA, INDC(NDS)-0833, 2021). A site's number counts its element's sites in the structure's order.", "The gradients are those of the magnetic state, whose order, uneven filling of the orbitals or slight distortion can give a site a gradient or an asymmetry that the structure's symmetry forbids. Where it makes a site's atoms differ, the largest is given. An NQR line leaves out the hyperfine field of that order, which would split it.", "The remaining notes are on the crystal's structure and ground state.", "r²SCAN can give a metal moments that are too large, or that the real one lacks, and can choose the wrong order."], "caution": "Some of these results are doubtful; see the notes after them.", "structure": {"cell": {"a": 3.692, "b": 7.295, "c": 11.057}, "sites": [["Mn", "2a", 0, 0, 0], ["Ni", "4h", 0, 0.2475, 0.5], ["Ni", "8l", 0, 0.2507, 0.1657], ["Rh", "2d", 0.5, 0, 0.5], ["Rh", "4i", 0, 0, 0.3311], ["Rh", "4j", 0.5, 0, 0.1645]], "relaxed_in": "r²SCAN", "starting_structure": "a calculated one from the Alexandria database"}, "values": {"sites": {"Mn": {"Vzz_1e21_V_per_m2": 1.53, "asymmetry": 0.13, "Vzz_axis": "along b", "isotope": "55Mn", "quadrupole_coupling_size_MHz": 12.2, "highest_NQR_line_MHz": 3.66}, "Ni1": {"Vzz_1e21_V_per_m2": -3.25, "asymmetry": 0.11, "isotope": "61Ni", "quadrupole_coupling_size_MHz": 12.7, "highest_NQR_line_MHz": 6.38}, "Ni2": {"Vzz_1e21_V_per_m2": -2.88, "asymmetry": 0.01, "isotope": "61Ni", "quadrupole_coupling_size_MHz": 11.3, "highest_NQR_line_MHz": 5.64}, "Rh1": {"Vzz_1e21_V_per_m2": -1.91, "asymmetry": 0.33}, "Rh2": {"Vzz_1e21_V_per_m2": 0.59, "asymmetry": 0.99}, "Rh3": {"Vzz_1e21_V_per_m2": -1.19, "asymmetry": 0.85}}}, "ground_state": {"method": "r²SCAN", "program": "our DFT code", "energy_above_hull_meV_per_atom": 48, "magnetic_order": "ferromagnetic"}, "notes_on_the_results": {"notes": ["By Löwdin's projections, Mn's d orbitals hold 5.61 electrons, and dxy + dx²−y² − (dxz + dyz)/2 − dz² is −0.01, with z along the axis of Vzz. These counts move charge from anions to cations, so they compare only between sites with like neighbours, and to about 0.03 electron. A positive imbalance makes Vzz more positive, but uneven p orbitals, which aren't counted, often outweigh it.", "The gradient at Ni1 and Ni2 is less sure than the known error says. In our repeats of gradients over 0.3 × 10²¹ V/m² that passed our other checks, our DFT code's and VASP's sizes differed by over a quarter at 17 of 48 sites of Ni and 12 of 44 of Ir, against 4% of all others.", "At Ni1, Ni2, Rh1, Rh2 and Rh3, a coarser mesh of k-points may change the gradient by up to a quarter, or by 0.04 × 10²¹ V/m² where it is small.", "Where the asymmetry is near 1, Vzz's sign and axis say little.", "The remaining notes are on the crystal's structure and ground state.", "The ground state leaves out spin–orbit coupling, which is strong on Rh, and can change or remove the moments, and with them the order and any gap."]}, "run_times": {"this_property": ["Our DFT code, r²SCAN single point with electric field gradients, 2 runs (12 atoms, spin-polarised): 58 s (1,152 k-points) and 89 s (675 k-points) on 16 vCPUs.", "Our DFT code, r²SCAN single point (12 atoms, 675 k-points, spin-polarised): 55 s on 16 vCPUs (AMD EPYC).", "Together these used 54 vCPU-minutes."]}}